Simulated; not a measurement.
{"formula": "ThMgIr2H6", "space_group": "R-3m", "property": "Bader charges", "method": {"name": "r²SCAN, with Bader's analysis of the density", "program": "our DFT code", "known_error": "In our tests on over 100 crystals, our DFT code's and VASP's mean charges of an element differed by 0.01 e in the median, and by about 0.3 e at most, in perchlorates, where our DFT code's match a calculation with all the electrons."}, "notes": ["A Bader charge is not an oxidation state: in a salt it's usually smaller, and in an alloy it also counts how the atoms share the space.", "Our own script averages the atoms' charges, and gives any maximum of the density on a bond between two like atoms of a non-metal or metalloid to those atoms.", "The values leave out spin–orbit coupling.", "The remaining notes are on the crystal's structure and ground state.", "With spin–orbit coupling a gap in r²SCAN is usually too narrow, so it needn't be nearer the real one than the gap without."], "structure": {"cell": {"a": 4.582, "c": 15.84}, "sites": [["Th", "3a", 0, 0, 0], ["Mg", "3b", 0, 0, 0.5], ["Ir", "6c", 0, 0, 0.2128], ["H", "18h", 0.1612, 0.8388, 0.396]], "relaxed_in": "r²SCAN", "starting_structure": "a calculated one from the Alexandria database"}, "values": {"mean_charges_e": {"Th": 2.3, "Mg": 1.66, "Ir": -0.78, "H": -0.4}, "mean_basin_volumes_Å3": {"Th": 19.2, "Mg": 4.9, "Ir": 20.8, "H": 5.0}}, "ground_state": {"method": "r²SCAN", "program": "our DFT code", "energy_above_hull_meV_per_atom": 0, "magnetic_order": "none"}, "notes_on_the_results": {"notes": ["The remaining notes are on the crystal's structure and ground state.", "At its size, the gap in r²SCAN is typically 20 to 40% too narrow, by our tests, and can be under half the real one."]}, "run_times": {"this_property": ["Our DFT code, r²SCAN single point with Bader charges (10 atoms, 448 k-points): 6 s on 4 vCPUs (AMD EPYC)."]}}